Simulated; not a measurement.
{"formula": "Ba4AsO", "space_group": "Cm", "property": "magnetic ground state among collinear orders", "method": {"name": "r²SCAN+rVV10", "program": "dft", "known_error": "On metals with no moment on V to Ni or in an f shell in our tests, it told rightly whether a magnet has a net moment or is an antiferromagnet in 4 of 7, gave moments to 7 of 18 that have no magnetic order, and made weak magnets' moments several times too large. Its competing phases and elements may have used any of our builds. Put on one zero, their energies agreed within 0.13 meV per atom in nine of ten, but about one magnetic run in fifty ended in another state."}, "notes": ["The moments are spins alone, and a site's is that within a sphere whose radius is about 0.4 of its atom's shortest bond.", "A label such as Ba3 counts that element's sites, in the structure's order.", "r²SCAN+rVV10 can give a metal moments that are too large, or that the real one lacks, and can choose the wrong order."], "caution": "Some of these results are doubtful; see the notes after them.", "structure": {"cell": {"a": 17.916, "b": 4.649, "c": 6.428, "beta": 90.56}, "sites": [["Ba", "2a", 0, 0, 0], ["Ba", "2a", 0.1316, 0, 0.5209], ["Ba", "2a", 0.3746, 0, 0.4903], ["Ba", "2a", 0.7022, 0, 0.9877], ["As", "2a", 0.755, 0, 0.4833], ["O", "2a", 0.1308, 0, 0.918]], "relaxed_in": "r²SCAN+rVV10", "starting_structure": "a calculated one from the Alexandria database"}, "values": {"magnetic_order": "antiferromagnetic", "kind_of_order_is_decided_in_this_method": true, "net_moment_μB_per_formula_unit": 0.0, "list_of_orders": [{"order": "the ground state's order", "energy_meV_per_magnetic_atom": -21}, {"order": "parallel spins", "energy_meV_per_magnetic_atom": 0}, {"order": "no moments", "energy_meV_per_magnetic_atom": 167}]}, "ground_state": {"method": "r²SCAN+rVV10", "program": "dft", "energy_above_hull_meV_per_atom": 91}, "notes_on_the_results": {"notes": ["By their coarse meshes of k-points, the list's energies can be several meV off.", "Spins are parallel out to 7.93 Å, and opposed in all of the Ba3–Ba3 pairs at 9.25 Å and in none at 9.30 Å. The spins form alternating (100) layers, 9.0 Å apart.", "This is the lowest state found from six collinear starts. The list's distances and energies, per magnetic atom, are from rougher runs with fewer k-points, on the structure relaxed from parallel spins. With the two compared states relaxed and with the full k-points, this state lies 38 meV per magnetic atom below parallel spins. Most of the moment lies outside the spheres of the atoms that count as magnetic, so these energies aren't couplings between those atoms' spins. The atoms that count as magnetic here are 1/4 of the Ba."]}}